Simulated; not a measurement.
{"series": "Fe on In's site in different crystals, at a charge of 0, as a scatterer of heat", "what_changes": "the host, in order of its own conductivity", "about": "These values are gathered from the members' own records, and the series may have further members that aren't given here. A pair of members is compared in the methods that have both. The methods disagree on it if two put it in opposite orders, each by more than any stated margin, and it's otherwise too close to tell if one is within that margin. Signs are counted likewise. A percentage is null where the mean size is within the margin. Agreement between methods doesn't show that they're right.", "quantities": [{"quantity": "the thermal resistivity that 1e20 defects per cm³ add at 300 K, in m K/kW", "methods_and_checks": ["Each value is from VASP's force constants in that method, our T-matrix for one defect, and phono3py's Boltzmann equation, with our own sum over the three lowest branches. HSE06 and PBEsol take part of their force constants from r²SCAN, so the three aren't independent. Scattering by free carriers is left out, and for dopants that give them the measured added resistivity is typically four times r²SCAN's. For other impurities r²SCAN's is typically off by a factor of 1.6, either way. Both missed our pass mark of 1.5. Defects nearly always lower the conductivity, so the tally of signs says little here."], "members": [{"member": "In2O3", "note": "It's at 8a (0, 0, 0).", "r²SCAN": 2.42, "HSE06": 2.2, "PBEsol": 2.52}, {"member": "ordered InGaZnO4", "r²SCAN": 2.11, "HSE06": 2.02, "PBEsol": 2.36}, {"member": "InAs", "r²SCAN": 10.5, "HSE06": 10.3, "PBEsol": 15.3}, {"member": "InP", "r²SCAN": 11.7, "HSE06": 10.4, "PBEsol": 14.8}], "agreement": {"all methods": {"on_each_member's_sign": {"agree": 4, "disagree": 0}, "on_each_pair's_order": {"agree": 5, "disagree": 1}}, "HSE06 against r²SCAN": {"on_each_member's_sign": {"agree": 4, "disagree": 0}, "on_each_pair's_order": {"agree": 6, "disagree": 0}, "mean_difference": -0.452, "mean_absolute_difference_as_percent_of_the_mean_size": 6.8, "mean_absolute_difference_in_changes_between_members_as_percent_of_their_mean_size": 9.9}, "PBEsol against r²SCAN": {"on_each_member's_sign": {"agree": 4, "disagree": 0}, "on_each_pair's_order": {"agree": 5, "disagree": 1}, "mean_difference": 2.06, "mean_absolute_difference_as_percent_of_the_mean_size": 30.9, "mean_absolute_difference_in_changes_between_members_as_percent_of_their_mean_size": 46.0}}}, {"quantity": "the fall in the conductivity, as a mean over directions, at 300 K with 1e20 defects per cm³, in per cent", "methods_and_checks": ["Each value is from VASP's force constants in that method, our T-matrix for one defect, and phono3py's Boltzmann equation, with our own sum over the three lowest branches. HSE06 and PBEsol take part of their force constants from r²SCAN, so the three aren't independent. Scattering by free carriers is left out, and for dopants that give them the measured added resistivity is typically four times r²SCAN's. For other impurities r²SCAN's is typically off by a factor of 1.6, either way. Both missed our pass mark of 1.5. Defects nearly always lower the conductivity, so the tally of signs says little here."], "members": [{"member": "In2O3", "note": "It's at 8a (0, 0, 0).", "r²SCAN": 3.0, "HSE06": 2.6, "PBEsol": 3.0}, {"member": "ordered InGaZnO4", "r²SCAN": 4.9, "HSE06": 4.9, "PBEsol": 5.2}, {"member": "InAs", "r²SCAN": 21.0, "HSE06": 22.7, "PBEsol": 24.8}, {"member": "InP", "r²SCAN": 42.6, "HSE06": 42.3, "PBEsol": 43.7}], "agreement": {"margin": 1.0, "all methods": {"on_each_member's_sign": {"agree": 4, "disagree": 0}, "on_each_pair's_order": {"agree": 6, "disagree": 0}}, "HSE06 against r²SCAN": {"on_each_member's_sign": {"agree": 4, "disagree": 0}, "on_each_pair's_order": {"agree": 6, "disagree": 0}, "mean_difference": 0.25, "mean_absolute_difference_as_percent_of_the_mean_size": 3.4, "mean_absolute_difference_in_changes_between_members_as_percent_of_their_mean_size": 4.9}, "PBEsol against r²SCAN": {"on_each_member's_sign": {"agree": 4, "disagree": 0}, "on_each_pair's_order": {"agree": 6, "disagree": 0}, "mean_difference": 1.3, "mean_absolute_difference_as_percent_of_the_mean_size": 7.3, "mean_absolute_difference_in_changes_between_members_as_percent_of_their_mean_size": 9.0}}}, {"quantity": "the guest's mean stiffness against being moved alone, as a change in per cent from that of the atom that it replaces", "methods_and_checks": ["Each value is from VASP's force constants in that method, our T-matrix for one defect, and phono3py's Boltzmann equation, with our own sum over the three lowest branches. HSE06 and PBEsol take part of their force constants from r²SCAN, so the three aren't independent. Scattering by free carriers is left out, and for dopants that give them the measured added resistivity is typically four times r²SCAN's. For other impurities r²SCAN's is typically off by a factor of 1.6, either way. Both missed our pass mark of 1.5."], "members": [{"member": "In2O3", "note": "It's at 8a (0, 0, 0).", "r²SCAN": -34.0, "HSE06": -29.0, "PBEsol": -40.0}, {"member": "ordered InGaZnO4", "r²SCAN": -33.0, "HSE06": -28.0, "PBEsol": -37.0}, {"member": "InAs", "r²SCAN": -5.0, "HSE06": -9.0, "PBEsol": 3.0}, {"member": "InP", "r²SCAN": -7.0, "HSE06": -10.0, "PBEsol": 0.0}], "agreement": {"margin": 2.0, "all methods": {"on_each_member's_sign": {"agree": 2, "disagree": 1, "too_close_to_tell": 1}, "on_each_pair's_order": {"agree": 4, "disagree": 0, "too_close_to_tell": 2}}, "HSE06 against r²SCAN": {"on_each_member's_sign": {"agree": 4, "disagree": 0}, "on_each_pair's_order": {"agree": 4, "disagree": 0, "too_close_to_tell": 2}, "mean_difference": 0.75, "mean_absolute_difference_as_percent_of_the_mean_size": 21.5, "mean_absolute_difference_in_changes_between_members_as_percent_of_their_mean_size": 31.0}, "PBEsol against r²SCAN": {"on_each_member's_sign": {"agree": 2, "disagree": 1, "too_close_to_tell": 1}, "on_each_pair's_order": {"agree": 4, "disagree": 0, "too_close_to_tell": 2}, "mean_difference": 1.25, "mean_absolute_difference_as_percent_of_the_mean_size": 31.6, "mean_absolute_difference_in_changes_between_members_as_percent_of_their_mean_size": 46.9}}}]}